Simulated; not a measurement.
{"formula": "Cs2NaCl3", "space_group": "Cmcm", "property": "relaxed structure and formation energy", "method": {"name": "r²SCAN+rVV10", "program": "dft"}, "notes": ["A learned potential took the relaxation's first steps, and DFT finished it. No distortion of lower symmetry was looked for, except any that an order of spins or orbitals brings, so the crystal may be unstable against one.", "The hull is built from a list of measured and predicted phases of these elements, in the same method. Most of those were relaxed by a learned potential and then loosely by DFT, which in a few left the potential's cell as it was.", "A label such as Cs1 counts that element's sites, in the structure's order.", "The formation energy is relative to bcc Cs, bcc Na and Cl₂ molecules.", "Our list of phases has no other structure of this formula, so none was compared.", "The gap of a halide in r²SCAN+rVV10 is typically 25 to 35% too narrow, by our tests."], "structure": {"cell": {"a": 4.316, "b": 23.849, "c": 7.836}, "sites": [["Cs", "4c", 0, 0.0045, 0.25], ["Cs", "4c", 0, 0.8301, 0.25], ["Na", "4c", 0, 0.6546, 0.25], ["Cl", "4c", 0, 0.2176, 0.25], ["Cl", "8f", 0, 0.4164, 0.0086]], "relaxed_in": "r²SCAN+rVV10", "before_relaxation": {"source": "a calculated one from the Alexandria database", "space_group": "Cmcm", "cell": {"a": 4.456, "b": 24.385, "c": 7.984}, "sites": [["Cs", "4c", 0, 0.0064, 0.25], ["Cs", "4c", 0, 0.8286, 0.25], ["Na", "4c", 0, 0.6564, 0.25], ["Cl", "4c", 0, 0.2178, 0.25], ["Cl", "8f", 0, 0.4157, 0.0078]]}}, "values": {"formation_energy_eV_per_atom": -2.226, "energy_above_hull_meV_per_atom": 50, "cohesive_energy_eV_per_atom": 3.33, "band_gap_eV": 5.48, "gap_is_direct": true, "least_direct_gap_eV": 5.48, "density_g_per_cm3": 3.25, "volume_Å3_per_atom": 33.61, "magnetic_order": "none", "dimensions_of_bonding": 3, "is_polar": false, "nearest_neighbours_Å": {"Na–Cl": 2.63, "Cs–Cl": 3.44}, "neighbours": {"Cs1": "8 Cl (4 at 3.51 and 4 at 3.56 Å) [CsCl₈ cube]", "Cs2": "8 Cl (2 at 3.44, 4 at 3.53 and 2 at 4.08 Å)", "Na": "4 Cl (2 at 2.63 and 2 at 2.64 Å) [NaCl₄ tetrahedron, angles 100 to 111°]", "Cl1": "2 Na at 2.63 Å (110° apart) and 4 Cs (2 at 3.44 and 2 at 4.08 Å)", "Cl2": "1 Na at 2.64 Å and 6 Cs (2 at 3.51, 2 at 3.53 and 2 at 3.56 Å)"}, "shortest_distances_of_other_pairs_Å": {"Cs–Cs": 3.92}, "lowest_mixture_of_other_formulas": [{"formula": "CsCl", "space_group": "Pm-3m", "share_of_atoms": 0.667, "formation_energy_eV_per_atom": -2.341, "structure_is_from": "the Materials Project"}, {"formula": "NaCl", "space_group": "Fm-3m", "share_of_atoms": 0.333, "formation_energy_eV_per_atom": -2.147, "structure_is_from": "the Materials Project"}], "energy_above_that_mixture_meV_per_atom": 50}, "notes_on_the_results": {"notes": ["Through its 4 Cl, Na shares corners with 2 Na (Na–Cl–Na 110°). That count leaves out Cs.", "The relaxed crystal is itself among the listed phases, one built by analogy.", "No moments survive from a start with parallel spins.", "The band gap is direct, at Γ. The valence bands are as high at the zone-boundary point k = (0, 1, 0), to within 0.01 eV. Here k is in the reciprocal axes of the conventional cell."], "on_the_method": {"known_error": "On compounds with a large volume per atom in our tests, it missed measured formation enthalpies by 0.06 eV per atom and volumes by 1.7% on average. Its competing phases and elements may have used any of our builds. Put on one zero, their energies agreed within 0.13 meV per atom in nine of ten, but about one magnetic run in fifty ended in another state."}}, "run_times": {"relaxation_and_ground_state": ["The learned potential PET-MAD, first guess at the structure, which DFT may not use (12 atoms): 15 s on 4 vCPUs (Intel Xeon).", "r²SCAN+rVV10 single point (12 atoms, 36 k-points, spin-polarised): 27 s on 4 vCPUs (Intel Xeon).", "r²SCAN+rVV10 single point (12 atoms, 135 k-points): 8 s on 16 vCPUs (Intel Xeon).", "r²SCAN+rVV10 relaxation (12 atoms, 36 k-points, 5 steps): 10 s on 16 vCPUs (Intel Xeon).", "r²SCAN+rVV10 single point with band energies (12 atoms, 36 k-points, bands at 55 k-points): 8 s on 16 vCPUs (Intel Xeon).", "r²SCAN+rVV10 single point with band energies (12 atoms, 36 k-points, bands at 9 k-points): 15 s on 4 vCPUs (Intel Xeon).", "Together these used 11 vCPU-minutes."]}}